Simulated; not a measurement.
{"formula": "RbW3Cl9", "space_group": "P-3", "property": "surface energy and band edges", "of": {"face": "(1 0 -1 1)", "termination": "Cl (out of WCl), with Cl at 0.83 Å, Cl at 1.59 Å, Cl at 1.95 Å, W (out of WCl) at 2.13 Å and Cl at 2.31 Å beneath it as cut"}, "method": {"name": "r²SCAN+U (U = 3 eV on W) on a slab", "program": "dft"}, "notes": ["The cut isn't flat, but goes round some atoms.", "The cut breaks 7.0 Rb–Cl (3.39 to 3.89 Å) bonds per nm², for the two new faces together.", "In the slab, the orbitals that have a U started from the crystal's own filling. The free atoms were slightly shaken. The outer ions' other fillings weren't searched, and one may lie lower.", "The slab is bare and stoichiometric. A learned potential (PET-OMat) chose its cut and starting positions, from which r²SCAN+U relaxed it, with its middle held.", "The values leave out spin–orbit coupling.", "The remaining notes are on the crystal's structure and ground state.", "The gap in r²SCAN+U may be too narrow, but a U on Mo or W can also open a gap in a crystal that is really a metal.", "The magnetic orders were compared without spin–orbit coupling, which is strong on W, and can change which is lowest.", "r²SCAN+U can choose the wrong magnetic order, or give one to a crystal that really has none."], "caution": "Some of these results are doubtful; see the notes after them.", "structure": {"cell": {"a": 9.483, "c": 8.737}, "sites": [["Rb", "2d", "1/3", "2/3", 0.0667], ["W", "6g", 0.0231, 0.2019, 0.6465], ["Cl", "6g", 0.0251, 0.2204, 0.1788], ["Cl", "6g", 0.0446, 0.42, 0.807], ["Cl", "6g", 0.1695, 0.7534, 0.5005]], "relaxed_in": "r²SCAN+U (U = 3 eV on W)", "starting_structure": "a measured one from the Crystallography Open Database", "slab": {"atoms": 52, "thickness_A": 12.0, "surface_cell": {"a": 9.5, "b": 12.88, "gamma": 68.3}}}, "values": {"surface_energy_J_per_m2": null, "ionisation_energy_eV": null, "electron_affinity_eV": null}, "ground_state": {"method": "r²SCAN+U", "program": "dft", "energy_above_hull_meV_per_atom": 142, "magnetic_order": "ferrimagnetic"}, "notes_on_the_results": {"notes": ["More than 3.5 Å below the face, neighbouring atoms move 0.7 Å against each other as the slab relaxes, so it may no longer be a piece of this crystal. So its figures are unreliable, and none is given as a value.", "The remaining notes are on the crystal's structure and ground state.", "Its volume ends 8% larger than in the measured structure from which it began, which is beyond the usual error.", "The lowest calculated mixture of competing phases rests on the fitted energy of W, with which that metal's compounds are usually off by 0.1 eV for each of its atoms, and seldom by over 0.3. Alloys and other metal-rich compounds of W are left out in r²SCAN+U, and one of them might lower the mixture.", "Its opposed W moments are equal, as in an antiferromagnet, and it counts as ferrimagnetic only because the cell that was calculated lacks the symmetry that relates their sites in the structure that is given.", "In its magnetic order, a distortion shifts atoms by up to 0.10 Å, which is averaged out in the structure that is given.", "A U works against bonds between atoms of Mo or W, and favours moments in their place: in our tests with r²SCAN, it removed the pairs of MoO₂'s measured structure, and took the real La₂Mo₂O₇ from 9 to 67 meV per atom above the hull. Here such atoms have moments and lie near enough to bond, so those moments, the structure and any gap may be false, and the crystal may seem more stable than it is."], "on_the_method": {"known_error": "None applies, since it gives no value."}}, "run_times": {"this_property": ["The learned potential PET-OMat, first guess at the structure, which DFT may not use (26 atoms): 13 s on 4 vCPUs (Intel Xeon).", "The learned potential PET-OMat, screening and relaxations of candidate slabs, 4 runs: from 69 s (at most 96 atoms, 1 face) to 5.2 min (at most 200 atoms, 3 faces) on 16 vCPUs (AMD EPYC), summing to 12 min.", "r²SCAN+U relaxation in a fixed cell, 8 runs (spin-polarised): from 99 s (26 atoms, 30 k-points, 7 steps) to 4.4 min (78 atoms, 4 k-points, cell with vacuum, 7 steps) on 16 vCPUs (Intel Xeon), summing to 21 min.", "r²SCAN+U single point, 10 runs (spin-polarised): from 28 s (26 atoms, 30 k-points) to 3.9 min (78 atoms, 9 k-points, cell with vacuum) on 16 vCPUs, summing to 16 min.", "r²SCAN+U single point with band energies, 3 runs (spin-polarised): from 31 s (26 atoms, 18 k-points, bands at 1 k-point) to 9.5 min (78 atoms, 9 k-points, bands at 17 k-points, cell with vacuum) on 16 vCPUs (Intel Xeon), summing to 18 min.", "HSE06 single point with band energies, 2 runs (26 atoms, 18 k-points, bands at 8 k-points, spin-polarised): 2.8 to 3.7 min each on 32 vCPUs (Intel Xeon).", "PBEsol+U single point, 2 runs (26 atoms, 8 k-points, spin-polarised): 35 to 45 s each on 4 vCPUs (Intel Xeon).", "PBEsol+U search for the lowest filling of the orbitals (26 atoms, 8 k-points, spin-polarised, light settings): 73 s on 4 vCPUs (Intel Xeon).", "HSE06 single point, 2 runs (52 atoms, 4 k-points, spin-polarised, cell with vacuum): 48 to 60 min each on 32 vCPUs (Intel Xeon).", "Together these used 79 vCPU-hours.", "These runs were for 3 cuts of its faces together."]}}